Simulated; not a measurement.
{"formula": "K3Cm(AsO4)2", "space_group": "P2_1/m", "property": "band gap", "method": {"name": "HSE06, without phonons or spin–orbit coupling, but for the values that name the coupling", "program": "dft", "known_error": "We have no test on such magnets, and in our tests on four magnetic dioxides of actinides HSE06 missed the measured gap by 0.3 eV on average."}, "notes": ["That is with the moments along c, and is only an estimate, since a magnet's band edges may be other states in the two methods.", "The remaining notes are on the crystal's structure and ground state.", "Nearly all the compounds of Cm from which the hull is built are copies of like elements' compounds, so a missing competing phase is likelier than usual.", "r²SCAN can choose the wrong magnetic order, or give one to a crystal that really has none."], "caution": "The crystal's structure or ground state is in some doubt; see the notes after the results.", "values": {"band_gap_eV": 5.6, "gap_type": "direct", "valence_top_at": "Γ", "conduction_bottom_at": "Γ", "least_direct_gap_eV": 5.6, "band_gap_with_spin_orbit_eV": 4.99}, "structure": {"cell": {"a": 7.557, "b": 5.883, "c": 9.827, "beta": 91.18}, "sites": [["K", "2e", 0.0069, 0.25, 0.1931], ["K", "2e", 0.3055, 0.25, 0.9166], ["K", "2e", 0.8647, 0.25, 0.5895], ["Cm", "2e", 0.5082, 0.25, 0.2882], ["As", "2e", 0.3106, 0.25, 0.5735], ["As", "2e", 0.7402, 0.25, 0.9139], ["O", "2e", 0.2085, 0.25, 0.4183], ["O", "2e", 0.5286, 0.25, 0.5395], ["O", "2e", 0.6795, 0.25, 0.0788], ["O", "2e", 0.9595, 0.25, 0.8974], ["O", "4f", 0.2537, 0.0169, 0.6639], ["O", "4f", 0.3466, 0.5157, 0.1629]], "relaxed_in": "r²SCAN", "starting_structure": "a guess, made by putting other elements into another crystal's structure, with its cell estimated from like compounds, by learned potentials and a fit to DFT's volumes"}, "ground_state": {"method": "r²SCAN", "program": "dft", "energy_above_hull_meV_per_atom": 0, "band_gap_eV": 4.12, "band_gap_with_spin_orbit_eV": 3.51, "magnetic_order": "antiferromagnetic", "kind_of_order_is_decided_in_this_method": false}, "notes_on_the_results": {"notes": ["The gap with spin–orbit coupling is HSE06's, less the 0.61 eV that the coupling takes from the gap in r²SCAN on this structure.", "The remaining notes are on the crystal's structure and ground state.", "The magnetic order is undecided, since the lowest states are too close to rank with confidence.", "The gap depends on the order: in r²SCAN and on the same k-points, another state, with a net moment of 7.0 μB per formula unit, has a gap that is 0.11 eV narrower."]}, "run_times": {"this_property": ["HSE06 single point with band energies (28 atoms, 18 k-points, bands at 6 k-points, spin-polarised): 8.8 min on 16 vCPUs (Intel Xeon)."]}}